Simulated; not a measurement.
{"formula": "Ba4Ta2O9", "space_group": "C2/c", "property": "band gap", "method": {"name": "HSE06, without phonons or spin–orbit coupling, but for the values that name the coupling", "program": "dft"}, "notes": ["The change that spin–orbit coupling makes to the gap is from HSE06 made self-consistent with it.", "Coordinates of k are in the reciprocal axes of the conventional cell."], "caution": "The crystal's structure or ground state is in some doubt; see the notes after the results.", "values": {"band_gap_eV": 4.98, "gap_type": "indirect", "valence_top_at": "zone-boundary point k = (0.5, 0.5, 0)", "conduction_bottom_at": "Γ", "least_direct_gap_eV": 5.12, "least_direct_gap_at": "Γ", "band_gap_with_spin_orbit_eV": 4.96, "least_direct_gap_with_spin_orbit_eV": 5.08}, "structure": {"cell": {"a": 10.234, "b": 6.029, "c": 16.181, "beta": 90.51}, "sites": [["Ba", "4a", 0, 0, 0], ["Ba", "4e", 0, 0.0138, 0.25], ["Ba", "8f", 0.165, 0.4864, 0.614], ["Ta", "8f", 0.1683, 0.487, 0.831], ["O", "4e", 0, 0.4774, 0.25], ["O", "8f", 0.0697, 0.2537, 0.8805], ["O", "8f", 0.1136, 0.2889, 0.4041], ["O", "8f", 0.173, 0.0782, 0.1131], ["O", "8f", 0.241, 0.2208, 0.7435]], "relaxed_in": "r²SCAN", "starting_structure": "a calculated one from the Materials Project"}, "ground_state": {"method": "r²SCAN", "program": "dft", "energy_above_hull_meV_per_atom": 20, "band_gap_eV": 3.98, "band_gap_with_spin_orbit_eV": 3.96, "magnetic_order": "none"}, "notes_on_the_results": {"notes": ["The remaining notes are on the crystal's structure and ground state.", "The crystal's relaxation began in space group P2_1/c with 60 atoms in the primitive cell, and ended within 0.03 Å of the higher symmetry of space group C2/c.", "The crystal lies 20 meV per atom above another structure of this formula, one from the Materials Project in space group P6_3/m."], "on_the_method": {"known_error": "In our tests on 35 oxides of early transition metals to which it gave over 4 eV, HSE06's gap was always wider than the measured one, mostly an edge of absorption, by 1.0 eV on average."}}, "run_times": {"this_property": ["HSE06 single point with band energies, 2 runs (30 atoms): 20 s (9 k-points, bands at 1 k-point) and 30 s (12 k-points, bands at 5 k-points) on 16 vCPUs (Intel Xeon).", "HSE06+SOC single point with band energies (30 atoms, 9 k-points, bands at 1 k-point): 1.9 min on 32 vCPUs (Intel Xeon).", "Together these used 75 vCPU-minutes."]}}